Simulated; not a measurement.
{"formula": "YBi2InO6", "space_group": "P2_1/c", "property": "lattice thermal conductivity", "of": {"temperature_K": 600}, "method": {"name": "the phonons' Boltzmann equation with three-phonon, four-phonon and isotope scattering, and wave-like tunnelling between branches, on forces from r²SCAN", "program": "The DFT code, phono3py 4.13 and FourPhonon 1.3, with our own scripts for the force constants", "known_error": "In our test of r²SCAN near 300 K on 7 crystals with such strongly damped phonons, it was typically a factor of 1.4 from the measured value, and mostly too low."}, "notes": ["The crystal is taken as perfectly ordered, and any mixing of its elements on one kind of site, as in a solid solution, would usually lower the conductivity, and greatly if their masses differ widely.", "The conductivity is a mean over directions, for the perfect lattice as it is at 0 K, whether or not that survives to this temperature.", "The force constants were fitted to the forces in 70 randomly displaced supercells, with Born charges found by perturbation theory with r²SCAN.", "The strongest bonds set the cubic forces' share, which says little of a loosely held atom.", "The carriers' medians are weighted by the heat that each mode carries, and that of the free path needn't be the product of the other two. These medians follow whichever modes still carry the heat, so more scattering can raise them.", "Branches are counted from the lowest at each wavevector.", "The phonons' mesh has 315 wavevectors, and a listed mode's share of the heat is that of all its equivalent wavevectors together. The modes nearest Γ also stand for the longer waves that the mesh misses, so their shares, and those of the lowest frequencies, depend on the mesh. The four-phonon rates are sampled at random, so the lifetime and share of a mode that is scattered mostly that way can be far off.", "Tunnelling between branches is in the conductivity, and is left out of the shares of the heat and of the medians.", "Wavevectors q are in the reciprocal axes of the conventional cell.", "The vibrations are calculated without spin–orbit coupling, which can shift them with such heavy atoms.", "The remaining notes are on the crystal's structure and ground state.", "With spin–orbit coupling a gap in r²SCAN is usually too narrow, so it needn't be nearer the real one than the gap without."], "caution": "Some of these results are doubtful; see the notes after them.", "values": {"conductivity_W_per_m_K": 1.9, "conductivity_by_axis_W_per_m_K": {"a": 2.0, "b": 1.8, "c": 2.0}, "principal_conductivities_W_per_m_K": [1.8, 2.0, 2.0], "isotopically_pure_conductivity_W_per_m_K": 1.9, "conductivity_in_100_nm_grains_W_per_m_K": 1.7, "conductivity_by_axis_within_one_100_nm_grain_W_per_m_K": {"a": 1.7, "b": 1.6, "c": 1.7}, "frequency_below_which_heat_is_carried_in_100_nm_grains_cm-1": {"50%": 61, "90%": 204}, "percent_of_heat_by_the_lowest_three_branches_in_100_nm_grains": 51, "lattice_thermal_diffusivity_mm2_per_s": 0.7, "isochoric_heat_capacity_MJ_per_m3_K": 2.76, "heat_carriers": {"median_free_path_nm": 12, "median_speed_km_per_s": 2.2, "median_lifetime_ps": 5.4, "percent_of_heat_capacity_that_carries_half_the_heat": 0.56}, "frequency_below_which_heat_is_carried_cm-1": {"50%": 48, "90%": 191}, "percent_of_heat_by_frequency_cm-1": {"0 to 50": 51, "50 to 100": 23, "100 to 150": 11, "150 to 200": 7, "200 to 250": 3, "250 to 300": 2, "over 300": 4}, "percent_of_heat_by_branch": {"1": 17, "2": 21, "3": 22, "4": 1, "5": 3, "6": 2, "7 to 60": 34}, "modes_that_carry_the_most_heat": [{"branch": 3, "at": "q = (1/9, 0, 0)", "equivalent_wavevectors": 2, "frequency_cm-1": 41, "speed_km_per_s": 4.8, "lifetime_ps": 16, "percent_of_heat": 4.5}, {"branch": 3, "at": "q = (1/9, 0, −1/5)", "equivalent_wavevectors": 2, "frequency_cm-1": 38, "speed_km_per_s": 4.8, "lifetime_ps": 15, "percent_of_heat": 4.1}, {"branch": 3, "at": "q = (0, 1/7, 0)", "equivalent_wavevectors": 2, "frequency_cm-1": 39, "speed_km_per_s": 4.8, "lifetime_ps": 11, "percent_of_heat": 3.5}, {"branch": 2, "at": "q = (0, 0, 1/5)", "equivalent_wavevectors": 2, "frequency_cm-1": 24, "speed_km_per_s": 2.9, "lifetime_ps": 30, "percent_of_heat": 3.1}, {"branch": 3, "at": "q = (0, 0, 1/5)", "equivalent_wavevectors": 2, "frequency_cm-1": 37, "speed_km_per_s": 4.0, "lifetime_ps": 12, "percent_of_heat": 2.3}, {"branch": 1, "at": "q = (1/9, 0, −1/5)", "equivalent_wavevectors": 2, "frequency_cm-1": 18, "speed_km_per_s": 2.5, "lifetime_ps": 30, "percent_of_heat": 2.2}, {"branch": 1, "at": "q = (0, 0, 1/5)", "equivalent_wavevectors": 2, "frequency_cm-1": 22, "speed_km_per_s": 2.6, "lifetime_ps": 25, "percent_of_heat": 2.1}, {"branch": 3, "at": "q = (1/9, 1/7, 0)", "equivalent_wavevectors": 4, "frequency_cm-1": 52, "speed_km_per_s": 3.6, "lifetime_ps": 7.0, "percent_of_heat": 2.0}], "heat_capacity_weighted_anharmonic_linewidth_percent_of_frequency": 6.7, "cubic_forces_at_classical_thermal_displacements_percent_of_harmonic": 23, "four_phonon_percent_of_heat_carrying_phonons_scattering": 23, "tunnelling_percent_of_conductivity": 32}, "structure": {"cell": {"a": 5.666, "b": 6.14, "c": 10.007, "beta": 124.36}, "sites": [["Y", "2a", 0, 0, 0], ["Bi", "4e", 0.2351, 0.0351, 0.7475], ["In", "2d", 0.5, 0, 0.5], ["O", "4e", 0.1117, 0.1774, 0.4399], ["O", "4e", 0.2729, 0.6872, 0.4354], ["O", "4e", 0.3957, 0.0491, 0.2554]], "relaxed_in": "r²SCAN", "starting_structure": "a calculated one from the Alexandria database"}, "ground_state": {"method": "r²SCAN", "program": "dft", "energy_above_hull_meV_per_atom": 57, "magnetic_order": "none"}, "notes_on_the_results": {"notes": ["The direction of the lowest principal value lies along b.", "The conductivity would be 24% higher without four-phonon scattering, and unchanged in the relaxation-time approximation.", "Our own correction for the longest sound waves, which phono3py's mesh samples poorly, gives 12% of the conductivity.", "The grains' walls are taken to scatter every phonon. The conductivity in grains includes 0.62 W/(m K) of tunnelling, which was calculated again with the walls' scattering added to the modes' widths. The values by axis within one grain include tunnelling.", "Tunnelling isn't calculated again for the mean values without four-phonon scattering and with one isotope of each element, but is held at 0.62 W/(m K).", "By the fitted force constants, the lowest optical mode at Γ is 68 cm⁻¹, moving the atoms mostly along b, with 79% of its kinetic energy on Bi and 12% on Y; and the lowest mode of the waves that double the cell, at q = (1/2, 1/2, 1/2), is 35 cm⁻¹, with 75% of its kinetic energy on Bi and 10% on O. Under 40 cm⁻¹ the fit can be off by tens of cm⁻¹, and can hide a weak instability. A mode can be low because its atoms are heavy, so these shares needn't show which atom is held most loosely.", "At 600 K its phonons are strongly damped. Heat then also shifts their frequencies, which is left out, and can change the value by a third or more.", "A separate calculation of its harmonic spectrum, by frozen waves, found no imaginary mode at its own wavevectors.", "The remaining notes are on the crystal's structure and ground state.", "Without spin–orbit coupling, a wide gap in r²SCAN of an oxide of Bi is typically within about 10% of the measured edge of absorption."]}, "run_times": {"this_property": ["Drawing of randomly displaced supercells: 2 s on 4 vCPUs (Intel Xeon).", "r²SCAN single point, 64 runs: from 7 s (60 atoms, 6 k-points) to 50 s (100 atoms, 6 k-points) on 16 vCPUs, summing to 18 min.", "r²SCAN single point, 10 runs: from 22 s to 26 s (both of those: 60 atoms, 4 k-points) on 4 vCPUs (Intel Xeon), summing to 4.2 min.", "r²SCAN DFPT permittivity and Born charges with their ground state (20 atoms, 36 k-points, further k-points of its own for the field's response): 19 s on 16 vCPUs (Intel Xeon).", "phono3py and FourPhonon, phonon Boltzmann transport with three-phonon scattering and randomly sampled four-phonon processes, after a fit of force constants to given forces (20 atoms, 315 three-phonon q-points): 5.5 min on 16 vCPUs (AMD EPYC).", "Together these used 6.5 vCPU-hours."]}}